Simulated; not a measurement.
{"formula": "CaLaAu3", "space_group": "Cmcm", "property": "Mössbauer parameters", "of": {"nucleus": "197Au"}, "method": {"name": "r²SCAN", "program": "dft", "known_error": "Those of linear gold(I) were 11 to 38% too small, and those of square-planar gold(III) up to 1.9 mm/s off, most of all where the measured one is near zero."}, "notes": ["Spin–orbit coupling is left out, which can move the gradients at and beside Au. In our tests it moved some heavy elements' by next to nothing, and Bi's in Bi₂Se₃ by over half.", "Where the asymmetry is near 1, the signs and Vzz's axis say little.", "The line was fitted to shifts from −1.47 to +2.45 mm/s, so one outside that range may be further off."], "structure": {"cell": {"a": 3.829, "b": 28.59, "c": 4.524}, "sites": [["Ca", "4c", 0, 0.2075, 0.25], ["La", "4c", 0, 0.9267, 0.25], ["Au", "4c", 0, 0.3173, 0.25], ["Au", "4c", 0, 0.5266, 0.25], ["Au", "4c", 0, 0.6231, 0.25]], "relaxed_in": "r²SCAN", "starting_structure": "a calculated one from the Alexandria database"}, "values": {"sites": {"Au1": {"isomer_shift_mm_per_s": null, "quadrupole_splitting_mm_per_s": 2.33, "Vzz_1e21_V_per_m2": 22.0, "asymmetry": 0.07, "Vzz_axis": "along a"}, "Au2": {"isomer_shift_mm_per_s": null, "quadrupole_splitting_mm_per_s": 3.41, "Vzz_1e21_V_per_m2": 31.6, "asymmetry": 0.32, "Vzz_axis": "along a"}, "Au3": {"isomer_shift_mm_per_s": null, "quadrupole_splitting_mm_per_s": 3.17, "Vzz_1e21_V_per_m2": 26.9, "asymmetry": 0.84, "Vzz_axis": "along a"}}}, "ground_state": {"method": "r²SCAN", "program": "dft", "energy_above_hull_meV_per_atom": 19, "magnetic_order": "none"}, "notes_on_the_results": {"notes": ["The parameters are for atoms at rest. Velocities are for the γ ray of 77.3 keV. The splitting has the sign of eQVzz, for the ground level's tabulated quadrupole moment Q of +547 mb (Stone, IAEA, INDC(NDS)-0833, 2021). A site's number counts its element's sites in the structure's order.", "At Au1 the isomer shift comes out as +6.10 mm/s.", "At Au2 the isomer shift comes out as +5.13 mm/s.", "At Au3 the isomer shift comes out as +5.69 mm/s.", "By Löwdin's projections in the DFT code, Au1's d orbitals hold 9.71 electrons, and dxy + dx²−y² − (dxz + dyz)/2 − dz² is −0.03, with z along the axis of Vzz; Au2's d orbitals hold 9.65 electrons, and dxy + dx²−y² − (dxz + dyz)/2 − dz² is −0.02, with z along the axis of Vzz; Au3's d orbitals hold 9.67 electrons, and dxy + dx²−y² − (dxz + dyz)/2 − dz² is −0.01, with z along the axis of Vzz. These counts move charge from anions to cations, so they compare only between sites with like neighbours, and to about 0.03 electron. A positive imbalance makes Vzz more positive, but uneven p orbitals, which aren't counted, often outweigh it.", "The isomer shift is against a source in Pt, from the density at the nucleus by a straight line that is fitted to the measured shifts of 12 sites. It misses those by nearly a fifth of their range, so the shift isn't given as a value."]}, "run_times": {"this_property": ["r²SCAN single point with electric field gradients (10 atoms, 2,250 k-points): 38 s on 16 vCPUs (Intel Xeon).", "r²SCAN single point with electric field gradients on a coarser k-mesh as a check (10 atoms, 880 k-points): 77 s on 4 vCPUs (Intel Xeon).", "r²SCAN single point (10 atoms, 495 k-points): 17 s on 16 vCPUs (AMD EPYC).", "Together these used 20 vCPU-minutes."]}}